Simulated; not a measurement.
{"film": "amorphous In–Zn oxide (In:Zn = 5:1)", "defect": "an oxygen vacancy", "method": "Plane-wave PAW DFT in VASP 6.6.1, with the potentials In_d, Ga_d_GW, Zn, O and H, at 450 eV, in a periodic amorphous cell of about 72 metal atoms, made self-consistent at the one k-point (¼, ¼, ¼). Each run begins with a rough one in PBEsol, which in a charged cell gives a BRMIX warning, as it starts from neutral atoms. Every run is a single point at a structure that r²SCAN relaxed in our DFT code, in a cell that a learned potential had quenched. A defect's structure is a minimum from a search about one site. It needn't be the lowest there, nor its charge the stable one. The cell has one defect for about 100 O, and a uniform background cancels any charge. Its O are matched to the perfect film's by the least movement, which also names any vacant site, and a distance from the defect is from the nearest of that site and its H. r²SCAN and LAK are meta-GGAs, and HSE06 is a screened hybrid. A shift is a core electron's binding energy, as XPS sees it, less its element's mean in the perfect cell. An initial-state shift has no hole, and is that of the depth of r²SCAN's 1s level, for the metals too. A shift with the hole comes from the cost in total energy of taking an electron from one atom's O 1s, In 3d, Ga 2p or Zn 2p shell and out of the cell, while the valence electrons relax, without spin, and the atoms and the other core electrons are held. That cost less the 1s level's depth is set against its mean over eight O, or two atoms of that metal, drawn at random from the perfect cell, and the difference is added to the initial-state shift. A defect's cell is aligned with the perfect one on the levels of the half of the atoms that lie furthest from the defect. The atoms described are any hydroxyl's O, the nearest metal to any H on metal and, where electrons are trapped, the nearby metal or pair of metals whose spheres gain most s electrons in r²SCAN. Beside an H, those must also match the metals that hold the electrons in our DFT code. If that leaves no O or no metal, the most changed one is added, which is that within 4 Å whose 1s level the defect moves most, up or down. In, Ga and Zn count as bonded to O within 2.65, 2.35 and 2.5 Å, and to H within 2.45, 2.2 and 2.25, and H to O within 1.3.", "film's_making": "The film is modelled by 7 cubic, periodic and stoichiometric cells of 174 atoms, with no surface and no hydrogen of their own. A learned potential cooled each from a melt, at 30 K/ps from 1,900 to 700 K, at no pressure. Most compositions were cooled more slowly, but those like this one then tend to crystallise. 1 more of this film's cells was dropped for beginning to crystallise. r²SCAN relaxed the cells to zero pressure, though a cube keeps a shear stress of about 1 GPa, and aged them: it put a vacancy (neutral, and +2) or a proton at each O, or a hydride beside each metal atom, relaxed, undid that and relaxed again, and kept any form that was over 0.04 eV lower with no O–O or metal–metal bond. A wider search can still find lower ones. A sputtered or ALD film isn't made so, and its structure may differ.", "known_errors": "An initial-state shift can have the wrong sign beside a defect: in our first 450 or so defects, r²SCAN's hole added 0.4 to 1.0 eV at a hydroxyl, and took 0.3 to 1.0 eV from a metal with trapped electrons, 0.2 ± 0.1 from a hydride's metal and 0.1 ± 0.2 from an O beside a vacancy. Beside a charged defect that was alone, with no free carriers, the shifts would be roughly 0.2 eV higher for each positive charge and lower for each negative one, which can be 100% of them, and that isn't added. The few drawn atoms leave the zero of the shifts with a hole unsure by about 0.04 eV, or 8% of a shift of 0.5 eV. In five defects' cells, a cutoff of 600 eV or four k-points moved r²SCAN's shifts by at most 0.01 eV, or 2% of their mean size. Between gases, such shifts were within about 5% of those of PySCF with all electrons, though each metal had only two or three gases. No larger cell was tried, and no second code has repeated a film.", "lab_check": "Against hydroxyls' measured O 1s shifts in eight crystalline hydroxides and oxyhydroxides, r²SCAN's were 14% (0.16 eV) off on average, mostly too small, which passes our bar of 25%. LAK's and HSE06's were 12% off. In amorphous InGaZnO₄, ZnGa₂O₄ and ZnAl₂O₄, seven separations of O 1s from a metal's line, less the same in that metal's own oxide, were 92% (0.23 eV) off in r²SCAN, which misses that bar, though the sources themselves scatter by 0.1 to 0.3 eV. The shifts of metal–metal bonds in GaSe and InSe had the right sign and were 33% too small, but are too few for a test. No shift at a vacancy or a hydride was checked.", "series": "XPS shifts: oxygen vacancies in amorphous In–Zn oxide (In:Zn = 5:1)", "cell": {"name": "cell 3, site 139", "atoms_with_no_defect": "In60 Zn12 O102", "side_Å": 13.24, "film's_density_g/cm³": 6.63}, "charge": "+2", "metals_about_the_vacant_site_in_the_perfect_film": "In4", "atoms_within_4_Å_of_the_defect_or_described_below,_by_their_numbers_in_this_cell,_xyz_in_Å": "the vacant site: 0.00 0.00 0.00; In 22: -0.43 1.31 -1.42; O 123: 0.93 -0.08 -2.24; In 47: 1.36 1.57 1.33; O 169: -1.91 -0.28 -1.59; O 119: 2.50 0.26 0.13; O 82: -0.95 -2.18 1.18; O 159: 0.54 2.67 -0.20; O 81: 0.17 0.75 2.75; In 18: -2.56 -1.30 0.17; O 168: 0.42 -2.63 -1.20; In 4: 2.24 -1.65 -1.05; Zn 69: -1.66 1.20 2.42; In 16: -0.55 -1.53 -2.84; O 138: -3.04 0.47 1.27; O 84: -2.20 2.47 -1.35; Zn 71: -0.67 -3.86 0.15; O 153: 2.52 -1.30 2.72; O 146: -1.85 3.06 1.64", "about_this_form": ["The film doesn't go back once this defect is undone, so its changes include a lasting rearrangement."], "atoms": [{"line": "O 1s of atom 82", "is": "the most changed O within 4 Å", "neighbours_(and_how_many_O_each_metal_has)": "Zn at 2.00 Å (5 O), In at 2.09 Å (6 O), In at 2.12 Å (6 O)", "from_the_defect_Å": 2.66, "in_the_perfect_film": "Zn at 1.98 Å (4 O), In at 2.14 Å (5 O), In at 2.15 Å (6 O), In at 2.39 Å (5 O)", "moved_from_there_Å": 0.46, "initial-state_shift_in_r²SCAN_eV": -0.67, "of_which_the_change_from_the_perfect_film_eV": -0.71, "shift_with_the_hole_eV": {"r²SCAN": -0.76, "LAK": -0.76, "HSE06": -0.79}}, {"line": "In 3d of atom 22", "is": "the most changed metal within 4 Å", "neighbours": "O at 2.07, 2.11, 2.12, 2.12 and 2.17 Å; nearest metal In at 3.17 Å", "from_the_defect_Å": 1.98, "in_the_perfect_film": "O at 2.10, 2.11, 2.14, 2.19, 2.19 and 2.22 Å; nearest metal In at 3.14 Å", "moved_from_there_Å": 0.17, "initial-state_shift_in_r²SCAN_eV": 0.08, "of_which_the_change_from_the_perfect_film_eV": 0.48, "shift_with_the_hole_eV": {"r²SCAN": 0.06, "LAK": 0.06, "HSE06": 0.08}}], "other_atoms_within_4_Å": {"columns": "the atom (and its neighbours), its distance from the defect in Å, its initial-state shift in r²SCAN, and the change in that from the perfect film, in eV", "rows": ["O 123 (In4) 2.43 -0.16 -0.04", "In 47 (4 O, was 5 O) 2.47 0.36 0.36", "O 169 (In4) 2.50 0.45 0.41", "O 119 (In4) 2.52 0.65 0.19", "O 159 (In2Zn, was In3Zn) 2.73 0.47 0.21", "O 81 (In2Zn) 2.85 0.45 0.23", "In 18 (6 O) 2.88 -0.27 -0.37", "O 168 (In3Zn, was In4) 2.92 -0.17 0.06", "In 4 (6 O) 2.97 0.29 -0.19", "Zn 69 (4 O) 3.17 -0.10 -0.20", "In 16 (6 O) 3.27 -0.61 0.07", "O 138 (In3Zn) 3.33 0.12 -0.07", "O 84 (In4) 3.57 -0.28 -0.03", "Zn 71 (5 O, was 4 O) 3.92 -0.69 -0.36", "O 153 (In3) 3.93 -0.01 -0.45", "O 146 (InZn3) 3.93 -0.21 -0.30"]}, "initial-state_shifts_in_r²SCAN_of_the_cell's_101_O": {"mean_change_from_the_perfect_film_of_the_11_within_4_Å_eV": -0.05, "greatest_eV": {"here": 0.66, "at_the_same_sites_in_the_perfect_film": 0.75}, "number_over_+0.8_eV": {"here": 0, "at_the_same_sites_in_the_perfect_film": 0}}, "rough_addition_to_the_shifts_beside_the_defect_if_it_were_alone,_with_no_background_or_free_carriers,_as_a_point_charge_in_the_film's_calculated_static_permittivity_eV": 0.33, "mean_seconds_for_one_hole_on_16_vCPUs,_with_the_last_two_starting_from_r²SCAN's_orbitals": {"the start in PBEsol": 240, "r²SCAN": 398, "LAK": 492, "HSE06": 2518}, "run_times": ["r²SCAN ground state, with core levels and field gradients, in VASP, 2 runs (173 to 174 atoms): 587 to 604 s each on 16 vCPUs (AMD EPYC).", "single points with a core hole in r²SCAN, then LAK, then HSE06, in VASP, 2 runs (173 atoms): 3,447 to 3,852 s each on 16 vCPUs (AMD EPYC).", "LAK ground state, with core levels and field gradients, in VASP (173 atoms): 905 s on 16 vCPUs (Intel Xeon).", "HSE06 ground state, with core levels and field gradients, in VASP (173 atoms): 3,724 s on 16 vCPUs (AMD EPYC)."]}